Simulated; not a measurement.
{"formula": "SnAs2Te4", "space_group": "R-3m", "property": "infrared spectrum", "method": {"name": "r²SCAN+rVV10, from the harmonic vibrations at Γ and the Born charges, with the response to a field in r²SCAN", "program": "dft", "known_error": "In our tests of r²SCAN on 200 measured infrared and Raman lines of 41 crystals, half of the frequencies were within 1.6% and nine in ten within 7%, soft ones worst, but no intensity was compared with a measurement."}, "notes": ["By symmetry, the optical modes are 3A1g + 3Eg, seen in Raman spectra alone; and 3A2u + 3Eu, seen in infrared spectra alone.", "Only a few kinds of bond are examined in naming a mode's motion, so it may also stretch others.", "The lines are at their harmonic, transverse frequencies, and a negative one is imaginary. Stability away from Γ wasn't calculated. Intensities are areas, averaged over directions and for a mole of the formula as it's written. A relative one has the largest as 100, and is null where symmetry forbids the line. Brackets give the direction of the field that is absorbed. Only the main shares of the kinetic energy are given.", "The remaining notes are on the crystal's structure and ground state.", "The ground state's two gaps alone don't show whether spin–orbit coupling has inverted the bands.", "With spin–orbit coupling a gap in r²SCAN+rVV10 is usually too narrow, unless the bands are inverted, so it needn't be nearer the real one than the gap without."], "caution": "Some of these results are doubtful; see the notes after them.", "values": {"infrared_active_lines": 6, "strongest_line_cm-1": null}, "structure": {"cell": {"a": 4.167, "c": 40.628}, "sites": [["Sn", "3a", 0, 0, 0], ["As", "6c", 0, 0, 0.4265], ["Te", "6c", 0, 0, 0.1304], ["Te", "6c", 0, 0, 0.2852]], "relaxed_in": "r²SCAN+rVV10", "starting_structure": "a calculated one from the Alexandria database"}, "ground_state": {"method": "r²SCAN+rVV10", "program": "dft", "energy_above_hull_meV_per_atom": 30, "magnetic_order": "none"}, "notes_on_the_results": {"notes": ["In r²SCAN+rVV10 the gap is only 0.25 eV, under the 0.3 eV that we ask of an infrared spectrum. So the spectrum's numbers are only as calculated, and the instability is unsure too. None but the number of lines counts as a value.", "The mode at 47i cm⁻¹ would give the strongest line if its frequency were real.", "The Born charges, as means over directions and each element's atoms, are 6.37 for Sn, 9.55 for As and −6.37 for Te. A line's dipole needn't follow from the mean Born charges, since their principal values run from 3.90 to 12.37 for As and from −7.91 to −0.90 for Te.", "An imaginary frequency means that in r²SCAN+rVV10 the crystal would distort along that vibration. Moving the atoms along the vibration at 47i cm⁻¹ would lower the space group to Cm or C2, or further, depending on how its components are combined.", "Spin–orbit coupling more than halves the gap in r²SCAN+rVV10, so these values, which leave it out, may be far off.", "The remaining notes are on the crystal's structure and ground state.", "In r²SCAN+rVV10, a gap as narrow as this crystal's is often half the real one, or less."]}, "run_times": {"this_property": ["r²SCAN+rVV10 finite-difference Γ-point phonons with their ground state (7 atoms, 196 k-points): 41 s on 16 vCPUs (Intel Xeon).", "r²SCAN DFPT permittivity and Born charges with their ground state (7 atoms, 196 k-points, 1,323-point k-mesh for the density and further k-points of its own for the field's response): 6.8 min on 16 vCPUs (AMD EPYC).", "Together these used 2.0 vCPU-hours."]}}